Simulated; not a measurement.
{"formula": "LiCaMoF6", "space_group": "P4_2nm", "property": "Bader charges", "method": {"name": "r²SCAN+U (U = 2.7 eV on Mo), with Bader's analysis of the density", "program": "our DFT code", "known_error": "In our tests on over 100 crystals, our DFT code's and VASP's mean charges of an element differed by 0.01 e in the median, and by about 0.3 e at most, in perchlorates, where our DFT code's match a calculation with all the electrons."}, "notes": ["A Bader charge is not an oxidation state: in a salt it's usually smaller, and in an alloy it also counts how the atoms share the space.", "Our own script averages the atoms' charges, and gives any maximum of the density on a bond between two like atoms of a non-metal or metalloid to those atoms.", "The remaining notes are on the crystal's structure and ground state.", "The gap in r²SCAN+U may be too narrow, but a U on Mo or W can also open a gap in a crystal that is really a metal.", "r²SCAN+U can choose the wrong magnetic order, or give one to a crystal that really has none."], "caution": "The crystal's structure or ground state is in some doubt; see the notes after the results.", "structure": {"cell": {"a": 4.926, "c": 9.927}, "sites": [["Li", "2a", 0, 0, 0], ["Ca", "2a", 0, 0, 0.3305], ["Mo", "2a", 0, 0, 0.6645], ["F", "4c", 0.1822, 0.1822, 0.8294], ["F", "4c", 0.2001, 0.2001, 0.5098], ["F", "4c", 0.2032, 0.2032, 0.1563]], "relaxed_in": "r²SCAN+U (U = 2.7 eV on Mo)", "starting_structure": "a calculated one from the Alexandria database"}, "values": {"mean_charges_e": {"Li": 0.93, "Ca": 1.69, "Mo": 2.17, "F": -0.8}, "mean_basin_volumes_Å3": {"Li": 3.3, "Ca": 11.6, "Mo": 13.0, "F": 15.4}}, "ground_state": {"method": "r²SCAN+U", "program": "our DFT code", "energy_above_hull_meV_per_atom": 24, "magnetic_order": "ferromagnetic", "kind_of_order_is_decided_in_this_method": false}, "notes_on_the_results": {"notes": ["The remaining notes are on the crystal's structure and ground state.", "The magnetic order is undecided, since the lowest states are too close to rank with confidence."]}, "run_times": {"this_property": ["Our DFT code, r²SCAN+U single point with Bader charges (18 atoms, 192 k-points, spin-polarised): 40 s on 16 vCPUs (Intel Xeon)."]}}